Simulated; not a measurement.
{"material": "amorphous Hf₀.₇Ga₀.₃O₁.₈₅ on In₂AsP", "family": "amorphous insulators on silicon, germanium and other cubic channels", "design": {"channel": "In2AsP", "host": "Hf", "guest": "Ga", "share": 0.3, "nitrogen": 0}, "what": "one cell of amorphous Hf₀.₇Ga₀.₃O₁.₈₅", "formula": "Ga12Hf28O74", "method": "Quenched from the melt with the learned potential PET-MAD, which also gave the vibrations, and relaxed with its cell in r²SCAN (our DFT code). The gap with vibrations is from one snapshot, so its difference from the gap at rest is noisy. A gap is at Γ. It passes over one filled level for every 20 anions, and up to as many empty ones that are spread over fewer than ten atoms. The optical permittivity is from r²SCAN in VASP.", "check_against_measurements": {"summary": "This method failed its check, against internal photoemission from one group on 12 channels and photoemission from seven groups on silicon. Between channels, a change in the insulator's conduction edge over the channel's valence edge was 0.68 eV off (root mean square), where 0.5 was allowed and predicting no change gives 0.70. A change of insulator was 0.69 eV off for electrons, against 0.64, and 0.87 for holes, against 0.92. Without silica, both were about twice as far off as predicting no change. Against internal photoemission, the conduction edges of insulators other than silica lay 0.5 eV too low on silicon, on average, and 0.5 eV too high on germanium. Barriers for holes were 0.7 eV too high on average, and Al₂O₃'s and HfO₂'s on silicon 0.9 to 2.3 eV too high. Nine of the alloy channels weren't compared, SiGe among them. The channel's gap, which the barrier for electrons subtracts, is unchecked, as are the density, the permittivity and the bonds.", "properties": {}}, "caveats": ["By our own rule, a cell is partly crystallised if its cations' strongest Bragg peak is over half a perfect crystal's. Glassy ones have 0.15 to 0.4 of it, and some lie between.", "The hybrid's gaps of these glasses can miss those of real films by about 2 eV either way. Silica's is 9.9 eV against a measured 8.9 (Afanas'ev and Stesmans, 2000)."], "quench_ps": 13.8, "partly_crystallised": false, "density_g_cm3": 8.077, "optical_permittivity_zz": 3.967, "gap_ev": {"r2scan": 4.23, "hse06": 5.325, "dielectric_dependent_pbe0": 6.093, "dielectric_dependent_pbe0_with_vibrations": 5.817}, "cations": {"Ga": {"anions_around": 4.5, "median_bond_angstrom": 1.881}, "Hf": {"anions_around": 6.643, "median_bond_angstrom": 2.122}}, "largest_force_left_ev_angstrom": 0.012, "structure_from_learned_potential": {"lattice_angstrom": [[11.301, 0.0, 0.0], [0.0, 11.301, 0.0], [0.0, 0.0, 11.301]], "sites_fractional": [["O", 0.4992, 0.6695, 0.6269], ["O", 0.7204, 0.9938, 0.0623], ["O", 0.3344, 0.1554, 0.7007], ["Hf", 0.6797, 0.6064, 0.5754], ["O", 0.0799, 0.8881, 0.987], ["Hf", 0.1933, 0.1243, 0.5872], ["Hf", 0.9659, 0.0413, 0.284], ["O", 0.2613, 0.7226, 0.5989], ["Hf", 0.485, 0.1032, 0.5854], ["O", 0.8704, 0.8318, 0.9114], ["O", 0.3719, 0.502, 0.4633], ["O", 0.4837, 0.3682, 0.2609], ["O", 0.6256, 0.5711, 0.4046], ["O", 0.2742, 0.2779, 0.3173], ["O", 0.7048, 0.3624, 0.3458], ["Hf", 0.7916, 0.523, 0.3212], ["Ga", 0.384, 0.665, 0.5022], ["Hf", 0.9681, 0.551, 0.6318], ["O", 0.9853, 0.7389, 0.5435], ["Hf", 0.198, 0.4282, 0.4279], ["O", 0.0295, 0.0882, 0.8838], ["Ga", 0.9494, 0.7446, 0.383], ["Ga", 0.5595, 0.8211, 0.652], ["Hf", 0.1315, 0.172, 0.0268], ["O", 0.314, 0.8461, 0.8352], ["O", 0.9617, 0.5966, 0.3082], ["O", 0.9183, 0.9201, 0.1488], ["O", 0.1172, 0.3097, 0.1347], ["Hf", 0.3598, 0.2078, 0.8754], ["O", 0.1447, 0.0546, 0.1764], ["O", 0.1014, 0.7751, 0.7732], ["O", 0.4095, 0.6349, 0.894], ["Ga", 0.1177, 0.8053, 0.6061], ["O", 0.8019, 0.1232, 0.8738], ["O", 0.6107, 0.4422, 0.5975], ["O", 0.3336, 0.0852, 0.4788], ["Hf", 0.9245, 0.2359, 0.7823], ["O", 0.9794, 0.3407, 0.9111], ["Ga", 0.9798, 0.3005, 0.2225], ["O", 0.3185, 0.2259, 0.0643], ["O", 0.9539, 0.1397, 0.1109], ["Ga", 0.3237, 0.6416, 0.0419], ["O", 0.4727, 0.951, 0.6774], ["O", 0.6565, 0.1711, 0.2271], ["O", 0.7997, 0.2272, 0.5394], ["Hf", 0.3254, 0.3718, 0.166], ["Hf", 0.5585, 0.065, 0.112], ["Ga", 0.4838, 0.4855, 0.9026], ["Ga", 0.6825, 0.3004, 0.6288], ["O", 0.0354, 0.5129, 0.0411], ["O", 0.2772, 0.4778, 0.0287], ["O", 0.6889, 0.5312, 0.1779], ["Hf", 0.1431, 0.453, 0.9005], ["O", 0.5959, 0.181, 0.7041], ["Hf", 0.2756, 0.094, 0.3078], ["Hf", 0.7375, 0.7019, 0.8747], ["O", 0.1543, 0.9588, 0.6511], ["O", 0.557, 0.2454, 0.4815], ["O", 0.167, 0.293, 0.5411], ["O", 0.112, 0.5356, 0.535], ["O", 0.5637, 0.2272, 0.0428], ["O", 0.1861, 0.652, 0.9367], ["O", 0.6059, 0.8201, 0.8136], ["O", 0.6103, 0.0272, 0.4749], ["Hf", 0.0117, 0.6997, 0.9431], ["Ga", 0.6823, 0.8884, 0.4116], ["O", 0.4542, 0.6704, 0.1467], ["O", 0.7355, 0.3516, 0.9959], ["O", 0.7918, 0.7554, 0.3283], ["O", 0.2754, 0.7781, 0.1212], ["O", 0.6241, 0.5709, 0.9139], ["Hf", 0.1323, 0.8644, 0.1697], ["O", 0.8326, 0.5456, 0.5017], ["Ga", 0.5862, 0.6068, 0.0811], ["O", 0.2622, 0.9088, 0.2967], ["Hf", 0.4686, 0.9148, 0.8805], ["O", 0.0438, 0.7152, 0.1269], ["O", 0.8567, 0.6013, 0.9616], ["Hf", 0.6413, 0.349, 0.1549], ["O", 0.0357, 0.872, 0.331], ["O", 0.2637, 0.0569, 0.9261], ["O", 0.0314, 0.3714, 0.3685], ["O", 0.6847, 0.7422, 0.0545], ["O", 0.4287, 0.0488, 0.2335], ["Hf", 0.8929, 0.0047, 0.9839], ["O", 0.9539, 0.3736, 0.6431], ["O", 0.4795, 0.9059, 0.054], ["Hf", 0.6506, 0.2307, 0.8801], ["O", 0.1956, 0.2791, 0.8811], ["Hf", 0.9797, 0.2581, 0.5006], ["O", 0.7897, 0.6358, 0.7147], ["O", 0.0916, 0.1052, 0.4163], ["O", 0.4329, 0.7624, 0.3887], ["O", 0.866, 0.4057, 0.1781], ["O", 0.0175, 0.1541, 0.6491], ["Hf", 0.159, 0.9437, 0.838], ["Hf", 0.5324, 0.4173, 0.4229], ["Hf", 0.2713, 0.6671, 0.7771], ["Ga", 0.0734, 0.5652, 0.1908], ["O", 0.8044, 0.9964, 0.3576], ["Ga", 0.8766, 0.4419, 0.008], ["O", 0.6041, 0.8893, 0.2604], ["O", 0.486, 0.336, 0.8428], ["O", 0.4996, 0.4495, 0.0649], ["O", 0.7648, 0.3223, 0.7692], ["O", 0.0242, 0.5618, 0.8019], ["O", 0.2584, 0.4957, 0.7707], ["Hf", 0.7522, 0.8472, 0.1698], ["Hf", 0.4166, 0.8375, 0.2325], ["O", 0.2109, 0.5072, 0.2578], ["O", 0.8939, 0.2006, 0.3352], ["Hf", 0.71, 0.1637, 0.3927], ["O", 0.6798, 0.796, 0.5454], ["O", 0.5097, 0.0857, 0.8997]]}, "structure_after_r2scan": {"lattice_angstrom": [[11.274, -0.048, 0.117], [-0.048, 11.361, -0.141], [0.117, -0.141, 11.269]], "sites_fractional": [["O", 0.4933, 0.6707, 0.6289], ["O", 0.7226, 0.9927, 0.0654], ["O", 0.332, 0.1563, 0.6995], ["Hf", 0.6776, 0.6061, 0.5798], ["O", 0.0844, 0.8836, 0.9849], ["Hf", 0.1909, 0.1262, 0.5875], ["Hf", 0.9675, 0.0411, 0.2838], ["O", 0.2615, 0.7228, 0.5955], ["Hf", 0.4826, 0.1015, 0.5851], ["O", 0.8711, 0.832, 0.9125], ["O", 0.3712, 0.5013, 0.4626], ["O", 0.4846, 0.3666, 0.2632], ["O", 0.6234, 0.5703, 0.4102], ["O", 0.2737, 0.2801, 0.3139], ["O", 0.7037, 0.3635, 0.3479], ["Hf", 0.7916, 0.524, 0.3235], ["Ga", 0.3856, 0.6645, 0.4987], ["Hf", 0.9649, 0.5504, 0.6338], ["O", 0.9846, 0.7401, 0.5432], ["Hf", 0.197, 0.4278, 0.4276], ["O", 0.033, 0.084, 0.8841], ["Ga", 0.9499, 0.7467, 0.3838], ["Ga", 0.5571, 0.8215, 0.6558], ["Hf", 0.1334, 0.1715, 0.0271], ["O", 0.3155, 0.8412, 0.8341], ["O", 0.9621, 0.5974, 0.3083], ["O", 0.9221, 0.9206, 0.1464], ["O", 0.116, 0.3116, 0.1331], ["Hf", 0.3615, 0.2069, 0.8744], ["O", 0.1455, 0.0556, 0.1751], ["O", 0.1032, 0.7721, 0.7711], ["O", 0.4099, 0.6294, 0.889], ["Ga", 0.1183, 0.8037, 0.6055], ["O", 0.8023, 0.1249, 0.876], ["O", 0.6086, 0.4423, 0.602], ["O", 0.3322, 0.0871, 0.477], ["Hf", 0.9213, 0.2365, 0.7811], ["O", 0.9789, 0.3421, 0.9074], ["Ga", 0.9765, 0.3, 0.2208], ["O", 0.3194, 0.2273, 0.0624], ["O", 0.9547, 0.1403, 0.1105], ["Ga", 0.3235, 0.6415, 0.0372], ["O", 0.4733, 0.9532, 0.6802], ["O", 0.661, 0.1725, 0.2257], ["O", 0.797, 0.2275, 0.5384], ["Hf", 0.3284, 0.3754, 0.1637], ["Hf", 0.5605, 0.0676, 0.1112], ["Ga", 0.4851, 0.4844, 0.9066], ["Ga", 0.6788, 0.3013, 0.6303], ["O", 0.0345, 0.5133, 0.0401], ["O", 0.2783, 0.4769, 0.0247], ["O", 0.6884, 0.5323, 0.1821], ["Hf", 0.1444, 0.4515, 0.8965], ["O", 0.5928, 0.181, 0.704], ["Hf", 0.2763, 0.0972, 0.3065], ["Hf", 0.7373, 0.7036, 0.8792], ["O", 0.1541, 0.9592, 0.6503], ["O", 0.555, 0.2434, 0.4824], ["O", 0.1666, 0.2934, 0.5401], ["O", 0.1095, 0.5363, 0.535], ["O", 0.565, 0.2287, 0.0459], ["O", 0.1871, 0.6477, 0.9318], ["O", 0.6038, 0.8185, 0.8167], ["O", 0.6099, 0.0256, 0.4755], ["Hf", 0.0136, 0.6986, 0.9428], ["Ga", 0.6811, 0.8855, 0.4139], ["O", 0.4522, 0.6709, 0.1449], ["O", 0.7355, 0.3548, 0.9956], ["O", 0.7923, 0.7561, 0.3294], ["O", 0.278, 0.7803, 0.1147], ["O", 0.6247, 0.5714, 0.9189], ["Hf", 0.134, 0.8654, 0.1658], ["O", 0.8305, 0.5454, 0.5035], ["Ga", 0.5881, 0.606, 0.0862], ["O", 0.2636, 0.9122, 0.292], ["Hf", 0.4659, 0.9167, 0.8826], ["O", 0.0478, 0.714, 0.1274], ["O", 0.856, 0.6034, 0.9634], ["Hf", 0.6438, 0.3492, 0.1581], ["O", 0.0348, 0.8739, 0.3302], ["O", 0.2695, 0.0536, 0.9232], ["O", 0.03, 0.3705, 0.3688], ["O", 0.6853, 0.743, 0.0608], ["O", 0.4319, 0.0557, 0.2349], ["Hf", 0.8924, 0.0058, 0.9834], ["O", 0.952, 0.3743, 0.6422], ["O", 0.4819, 0.9071, 0.0548], ["Hf", 0.6504, 0.2302, 0.8812], ["O", 0.1974, 0.2773, 0.882], ["Hf", 0.9787, 0.2576, 0.4991], ["O", 0.7888, 0.6363, 0.7173], ["O", 0.0903, 0.1064, 0.4155], ["O", 0.4315, 0.7634, 0.3869], ["O", 0.8634, 0.4042, 0.1787], ["O", 0.0145, 0.1547, 0.6472], ["Hf", 0.1619, 0.9405, 0.8362], ["Hf", 0.532, 0.4149, 0.426], ["Hf", 0.2754, 0.6631, 0.7711], ["Ga", 0.0759, 0.5653, 0.1901], ["O", 0.8023, 0.9957, 0.3537], ["Ga", 0.8766, 0.4451, 0.0077], ["O", 0.603, 0.8876, 0.2636], ["O", 0.4875, 0.3349, 0.8459], ["O", 0.4977, 0.4492, 0.0694], ["O", 0.7632, 0.3215, 0.7691], ["O", 0.0229, 0.5606, 0.8023], ["O", 0.2555, 0.4925, 0.762], ["Hf", 0.7547, 0.8502, 0.1736], ["Hf", 0.4177, 0.8365, 0.2312], ["O", 0.2119, 0.5082, 0.2576], ["O", 0.893, 0.1994, 0.3341], ["Hf", 0.7085, 0.1621, 0.3918], ["O", 0.6778, 0.7952, 0.5475], ["O", 0.513, 0.0861, 0.9023]]}, "run_times": ["r²SCAN and HSE06 on the channel's crystal in our DFT code (8 atoms): 118 s on 16 vCPUs (AMD EPYC).", "melt, quench and vibrations of the glass with PET-MAD, 6 runs (114 atoms): 1,248 to 3,515 s each on 4 vCPUs (AMD EPYC, Intel Xeon).", "r²SCAN relaxation of the glass in our DFT code, 6 runs (114 atoms): 141 to 385 s each on 16 vCPUs (AMD EPYC).", "levels of the glass in our DFT code, once with HSE06 and twice with dielectric-dependent PBE0, 6 runs (114 atoms): 635 to 1,113 s each on 16 vCPUs (AMD EPYC, Intel Xeon).", "melt and quench of the insulator on the channel with PET-MAD, 10 runs (251 atoms): 736 to 4,495 s each on 16 vCPUs (AMD EPYC, Intel Xeon).", "r²SCAN relaxation of the stack in our DFT code, 10 runs (251 atoms): 392 to 1,135 s each on 16 vCPUs (AMD EPYC, Intel Xeon)."]}